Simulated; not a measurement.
{"formula": "HfCoRhSn", "space_group": "F-43m", "property": "magnetocrystalline anisotropy and orbital moments", "method": {"name": "r²SCAN with spin–orbit coupling, by second variation with a local stand-in for r²SCAN's exchange–correlation kernel in the spins' response", "program": "dft", "known_error": "We haven't tested its orbital moments against measurements."}, "notes": ["Orbital moments are means over a site's atoms, within atomic spheres, in second variation, and positive where parallel to the atom's spin.", "The finest k-mesh has 512 points, with 48 empty bands and a smearing of 0.1 eV.", "The remaining notes are on the crystal's structure and ground state.", "r²SCAN puts the magnetic metals Cr, Fe and Co too low in energy beside many of their compounds, so one that has been made can seem unstable, most of all where that element is among its competing phases.", "r²SCAN can give a metal moments that are too large, or that the real one lacks, and can choose the wrong order."], "values": {"anisotropy_constant_MJ_per_m3": null, "spin_magnetisation_T": 0.36, "orbital_moments_μB": {"spins along a": {"Co": 0.067, "Rh": 0.026}}}, "structure": {"cell": {"a": 6.374}, "sites": [["Hf", "4a", 0, 0, 0], ["Co", "4c", 0.25, 0.25, 0.25], ["Rh", "4d", 0.75, 0.75, 0.75], ["Sn", "4b", 0.5, 0.5, 0.5]], "relaxed_in": "r²SCAN", "starting_structure": "a calculated one from the Alexandria database"}, "ground_state": {"method": "r²SCAN", "program": "dft", "energy_above_hull_meV_per_atom": 4, "magnetic_order": "ferromagnetic"}, "notes_on_the_results": {"notes": ["Spin–orbit coupling is added to the collinear state by second variation. In r²SCAN the spin moments within atomic spheres are Co 1.65, Rh 0.41, Sn 0.04 μB.", "The crystal and its order are cubic, so to second order in the coupling no direction is favoured. The fourth-order constant that is left isn't calculated. In a metal it is usually some hundredths of a MJ/m³, but can be much more where an atom has a large orbital moment."]}, "run_times": {"this_property": ["r²SCAN single point with force-theorem magnetic anisotropy (4 atoms, 8×8×8 k-mesh, spin-polarised): 23 s on 4 vCPUs (AMD EPYC)."]}}